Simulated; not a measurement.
{"subject": "Diffusion of one Fe adatom at an A step (with a square microfacet) of fcc Co(111)", "series": ["Adatoms at an A step (with a square microfacet) of fcc Co(111), in which the adatom changes", "Fe adatoms at an A step (with a square microfacet) of metals' close-packed faces, in which the substrate's metal changes"], "substrate": "The cell has Co₈₀ and one adatom, in 10.06 × 10.37 Å at 90°, and is 24.0 Å high. It was cut from the fcc crystal (a = 3.557 Å in RPBE), with close-packed rows along x, and its lowest 40 atoms are held. The slab is the vicinal (3 2 2) face, whose straight steps have no kinks and lie only four or five rows apart. In RPBE the slab's moments of over 0.3 μB are all parallel. The clean slab was relaxed in each semilocal method, also from one random shake, which found nothing lower by over 0.02 eV. No other reconstruction was tried, whatever the real face does.", "method": {"RPBE": "Plane-wave PAW in the DFT code, with a cutoff of 420 eV (the middle of a smooth one), 3 × 3 k-points centred on Γ, Gaussian smearing of 0.15 eV extrapolated to zero, and a dipole correction. Spin is collinear, with a free moment. Each site and saddle is converged to 0.03 eV/Å on DFT's own forces, and each saddle's DFT curvature along its path is negative or nearly zero, unless a doubt says otherwise. Forces had an SCF tolerance of 1e-6 eV an atom, which is looser than the default. Each energy had the default, and the program's search for lower electronic states. In a magnetic slab that search keeps the order of the slab's moments.", "r²SCAN+rVV10": "Converged in the same way at its own lattice constant (-1.5%), with a cutoff of 510 eV. RPBE's points didn't give its barriers, so it had a search of its own, from those paths.", "search": "The learned potential PET-OMat-S v1.0.0, corrected to this case's 37 RPBE points, proposed the structures. From 17 unlike places it found 7 sites and traced 6 paths between sites, and 3 exchanges with one surface atom, of which DFT followed the lowest if it came within about 0.6 eV of the hops. Every energy here is DFT's, but which sites a saddle joins, and the stability of each point in other directions, rest on that corrected potential.", "left_out": "The energies have no zero-point or thermal part, and no spin–orbit coupling. The cell is neutral, and the surface has no defects but those named."}, "known_errors": ["Against 5 measured barriers along steps, r²SCAN+rVV10's median error is 35% (0.27 eV), and against 10 measured Ehrlich–Schwoebel barriers it is 0.15 eV (120% of their mean size), with 0.68 eV the worst. PBEsol's are 39% and 136%, and RPBE's 30% and 98%. Always guessing the median measured value would err by 18% and 0.05 eV (44%), so both miss our marks. It was noticed afterwards that one measured descent probably counts from a trap at the step's brink. Counted so, r²SCAN+rVV10's median error falls to 0.10 eV (85%), which still misses. Real steps have kinks, at which descent can be easier. On flat faces, mostly of metals, r²SCAN+rVV10's barriers have a median error of 26% against 87 measurements, which misses our mark of 20%.", "Against 26 measured adsorption energies of metal atoms, nearly all on metals, r²SCAN+rVV10's median error is 26% (0.53 eV; always guessing the measured median gives 15%), and it binds too strongly in 21. That misses our mark of 10%.", "A harder search from other starts, begun on another potential, was made for 7 random cases of this sort (1 slower one had not ended, and may do worse). It changed none of 27 barriers by over 0.03 eV, and 1 more had a value in only one of the searches. Rearranged structures are only met by chance, and it met one over 0.1 eV below the usual search's lowest in none of those cases.", "In 4 random cases at steps, one more layer with a finer k-mesh and more vacuum changed barriers by a mean of 0.02 eV (4% of their mean size) and at most 0.05 eV, and adsorption energies by a mean of 0.01 eV (1% or less of their mean size) and at most 0.01 eV. It changed one case's Ehrlich–Schwoebel barriers by more, from +0.09 to -0.06 eV by a hop, and from -0.07 to -0.16 by exchange. Wider terraces weren't tried. "], "meanings": "An adsorption energy is from the clean slab and the free atom, and is negative where the atom binds. The terrace's hop runs along the step, between the first and second rows behind the edge's own. A barrier for descending counts from the lowest site at the brink, or from the terrace's if the brink has none. An Ehrlich–Schwoebel barrier is the descent's saddle less that of the terrace's hop. In an exchange the adatom takes the place of an atom of the edge, and pushes it out to the step's foot. Exchange on the terrace and along the foot isn't covered, though on some (100) faces it is the terrace's easier move.", "energies_eV": {"barrier for hopping on the terrace": {"RPBE": 0.085, "r²SCAN+rVV10": 0.047}, "barrier for hopping along the step's foot": {"RPBE": 0.22, "r²SCAN+rVV10": 0.185}, "barrier for descending by a hop": {"RPBE": 0.734, "r²SCAN+rVV10": 1.216}, "Ehrlich–Schwoebel barrier, by a hop": {"RPBE": 0.788, "r²SCAN+rVV10": 1.169}, "barrier for descending by exchange": {"RPBE": 0.411, "r²SCAN+rVV10": 0.634}, "Ehrlich–Schwoebel barrier, by exchange": {"RPBE": 0.465, "r²SCAN+rVV10": 0.587}, "energy at the step's foot, from the terrace": {"RPBE": -0.558, "r²SCAN+rVV10": -0.434}, "adsorption energy at the step's foot": {"RPBE": -4.118, "r²SCAN+rVV10": -4.7}}, "rates_per_second": {"about": "At 25, 100, 250 and 400 °C, for crossing one copy of that saddle from the site that its barrier counts from, by transition-state theory with no tunnelling or recrossing. Every method takes RPBE's prefactors, which treat the adatom alone, on a held slab, as a quantum harmonic oscillator. The prefactors haven't been checked against measurements, and an error of 0.1 eV in a barrier changes a rate 49-fold at 25 °C and 5.6-fold at 400 °C.", "hopping on the terrace": {"prefactor": "2.3e12, 2.3e12, 2.3e12, 2.3e12 (from vibrations of 3.0, 3.2 and 6.8 THz at the site, and 4.2 and 6.8 THz across the saddle)", "RPBE": "8.5e10, 1.7e11, 3.5e11, 5.4e11", "r²SCAN+rVV10": "3.7e11, 5.4e11, 8.2e11, 1.0e12"}, "hopping along the step's foot": {"prefactor": "2.7e12, 2.7e12, 2.7e12, 2.7e12 (from vibrations of 3.1, 3.5 and 5.8 THz at the site, and 3.6 and 6.5 THz across the saddle)", "RPBE": "5.2e8, 2.9e9, 2.1e10, 6.1e10", "r²SCAN+rVV10": "2.0e9, 8.6e9, 4.5e10, 1.1e11"}, "descending by a hop": {"prefactor": "2.5e12, 2.5e12, 2.5e12, 2.5e12 (from vibrations of 2.9, 3.0 and 6.7 THz at the site, and 3.6 and 6.4 THz across the saddle)", "RPBE": "9.9e-1, 3.1e2, 2.1e5, 8.0e6", "r²SCAN+rVV10": "7.0e-9, 9.5e-5, 4.9e0, 2.0e3"}, "descending by exchange": {"prefactor": "2.3e12, 2.3e12, 2.3e12, 2.3e12 (assumed to be that for hopping on the terrace, so these rates may be tenfold off or more)", "RPBE": "2.6e5, 6.5e6, 2.6e8, 1.9e9", "r²SCAN+rVV10": "4.5e1, 6.4e3, 1.8e6, 4.2e7"}}, "sites_and_saddles_in_RPBE": {"terrace site": {"nearest_neighbours_A": "1 Co at 2.31, 2 Co at 2.32", "distance_beyond_the_edge's_row_A": -2.88, "height_over_the_edge's_row_A": 1.81, "most_displaced_atom_of_the_slab": "Co, by 0.07 Å", "adatom's_Bader_charge_e": 0.25, "adatom's_Hirshfeld_moment_muB_along_the_top_layer's": 3.25, "change_in_the_work_function_eV": -0.41, "atoms_around_the_adatom_A": "Fe 0.00 0.00 0.00; Co 0.00 1.10 -2.03; Co -1.29 -1.11 -1.57; Co 1.29 -1.11 -1.57; Co 2.50 1.03 -1.98; Co -2.50 1.03 -1.98; Co 0.00 -3.15 -1.20; Co 0.00 -0.79 -3.67; Co -1.26 3.17 -2.44; Co 1.26 3.17 -2.44"}, "saddle on the terrace": {"energy_over_the_terrace_site_eV": 0.085, "nearest_neighbours_A": "1 Co at 2.25, 1 Co at 2.26, 1 Co at 2.62", "distance_beyond_the_edge's_row_A": -3.25, "height_over_the_edge's_row_A": 1.8, "most_displaced_atom_of_the_slab": "Co, by 0.11 Å", "adatom's_Bader_charge_e": 0.24, "adatom's_Hirshfeld_moment_muB_along_the_top_layer's": 3.25, "change_in_the_work_function_eV": -0.41, "adatom's_rough_share_of_the_motion_along_the_path": 0.93, "atoms_around_the_adatom_A": "Fe 0.00 0.00 0.00; Co 0.57 -1.56 -1.53; Co -0.78 0.74 -1.99; Co 1.74 0.66 -1.83; Co -1.94 -1.41 -1.43; Co 0.53 2.80 -2.34; Co 3.06 -1.46 -1.50; Co -0.72 -3.57 -1.13; Co -3.25 0.68 -1.93; Co -0.73 -1.16 -3.59; Co 0.55 0.98 -4.02; Co 1.81 -3.60 -1.13; Co 1.80 -1.15 -3.60; Co -2.00 2.82 -2.36"}, "site at the brink": {"energy_over_the_terrace_site_eV": 0.139, "nearest_neighbours_A": "2 Co at 2.32, 1 Co at 2.34", "distance_beyond_the_edge's_row_A": -1.35, "height_over_the_edge's_row_A": 1.8, "most_displaced_atom_of_the_slab": "Co, by 0.11 Å", "adatom's_Bader_charge_e": 0.22, "adatom's_Hirshfeld_moment_muB_along_the_top_layer's": 3.26, "change_in_the_work_function_eV": -0.41, "atoms_around_the_adatom_A": "Fe 0.00 0.00 0.00; Co 1.29 0.42 -1.88; Co -1.29 0.43 -1.88; Co 0.00 -1.79 -1.51; Co -2.50 -1.64 -1.46; Co 2.50 -1.64 -1.46; Co 0.00 2.53 -2.27; Co -1.26 -1.43 -3.55; Co 1.26 -1.43 -3.55; Co 0.00 0.71 -3.97"}, "saddle of the descent by a hop": {"energy_over_the_terrace_site_eV": 0.874, "nearest_neighbours_A": "2 Co at 2.24", "distance_beyond_the_edge's_row_A": 0.91, "height_over_the_edge's_row_A": 1.55, "most_displaced_atom_of_the_slab": "Co, by 0.06 Å", "adatom's_Bader_charge_e": 0.22, "adatom's_Hirshfeld_moment_muB_along_the_top_layer's": 3.38, "change_in_the_work_function_eV": -0.37, "adatom's_rough_share_of_the_motion_along_the_path": 0.95, "atoms_around_the_adatom_A": "Fe 0.00 0.00 0.00; Co 1.29 0.62 -1.72; Co -1.30 0.62 -1.72; Co 0.00 2.69 -2.03; Co 1.26 -1.31 -3.25; Co -1.26 -1.31 -3.25; Co 0.00 0.85 -3.76; Co -3.75 0.56 -1.70; Co 3.75 0.56 -1.70"}, "saddle of the descent by exchange": {"energy_over_the_terrace_site_eV": 0.551, "nearest_neighbours_A": "1 Co at 2.25, 1 Co at 2.33, 1 Co at 2.38, 1 Co at 2.65", "distance_beyond_the_edge's_row_A": -0.68, "height_over_the_edge's_row_A": 1.28, "most_displaced_atom_of_the_slab": "Co, by 1.11 Å, with its neighbours 1 Co at 2.21, 1 Fe at 2.25, 1 Co at 2.40, 1 Co at 2.60 Å", "adatom's_Bader_charge_e": 0.18, "adatom's_Hirshfeld_moment_muB_along_the_top_layer's": 3.15, "change_in_the_work_function_eV": -0.22, "adatom's_rough_share_of_the_motion_along_the_path": 0.32, "atoms_around_the_adatom_A": "Fe 0.00 0.00 0.00; Co -0.46 -1.96 -1.01; Co 1.19 1.30 -1.51; Co -1.35 1.26 -1.50; Co 2.28 -0.85 -1.06; Co -2.57 -0.80 -1.05; Co 1.13 -0.68 -3.09; Co -1.31 -0.68 -3.12; Co -0.09 3.35 -1.93; Co -0.09 1.48 -3.61; Co 3.67 1.17 -1.50; Co -0.01 -2.90 -2.97"}, "site at the step's foot": {"energy_over_the_terrace_site_eV": -0.558, "nearest_neighbours_A": "2 Co at 2.38, 2 Co at 2.48, 1 Co at 2.49", "distance_beyond_the_edge's_row_A": 2.14, "height_over_the_edge's_row_A": -0.04, "most_displaced_atom_of_the_slab": "Co, by 0.05 Å", "adatom's_Bader_charge_e": 0.24, "adatom's_Hirshfeld_moment_muB_along_the_top_layer's": 3.15, "change_in_the_work_function_eV": -0.13, "atoms_around_the_adatom_A": "Fe 0.00 0.00 0.00; Co 1.30 0.22 -1.98; Co -1.30 0.22 -1.98; Co 1.26 2.10 -0.37; Co -1.27 2.10 -0.37; Co 0.00 -1.93 -1.58; Co 0.00 2.36 -2.42; Co 2.51 -1.91 -1.59; Co -2.51 -1.91 -1.59; Co 0.00 0.53 -4.14"}, "saddle along the step's foot": {"energy_over_the_terrace_site_eV": -0.337, "nearest_neighbours_A": "1 Co at 2.26, 2 Co at 2.46, 1 Co at 2.52", "distance_beyond_the_edge's_row_A": 2.6, "height_over_the_edge's_row_A": -0.14, "most_displaced_atom_of_the_slab": "Co, by 0.19 Å", "adatom's_Bader_charge_e": 0.27, "adatom's_Hirshfeld_moment_muB_along_the_top_layer's": 3.19, "change_in_the_work_function_eV": -0.19, "adatom's_rough_share_of_the_motion_along_the_path": 0.9, "atoms_around_the_adatom_A": "Fe 0.00 0.00 0.00; Co 0.00 0.74 -2.13; Co -1.26 -1.43 -1.55; Co 1.27 -1.43 -1.55; Co 0.00 2.49 -0.39; Co -2.50 0.69 -1.89; Co 2.50 0.69 -1.89; Co -2.48 2.57 -0.35; Co 2.49 2.57 -0.35; Co 0.00 -3.55 -1.17; Co 0.00 -1.15 -3.69; Co -1.27 2.85 -2.43; Co 1.27 2.85 -2.43"}}, "clean_surface": {"work_function_eV": {"RPBE": 4.56, "r²SCAN+rVV10": 4.88}, "largest_Hirshfeld_moment_of_an_atom_muB": {"RPBE": 1.95, "r²SCAN+rVV10": 1.96}}, "free_atom": {"moment_muB": {"RPBE": 4.0, "r²SCAN+rVV10": 4.0}}, "run_times": ["r²SCAN+rVV10 relaxation of a bulk metal in the DFT code (1 atoms): 13 s on 8 vCPUs (AMD EPYC).", "r²SCAN+rVV10 relaxation of a clean slab (80 atoms): 780 s on 16 vCPUs (AMD EPYC).", "RPBE relaxation of a bulk metal in the DFT code (1 atoms): 6 s on 8 vCPUs (AMD EPYC).", "RPBE relaxation of a clean slab, 2 runs (80 atoms): 115 to 316 s each on 16 vCPUs (AMD EPYC, AMD EPYC 9755).", "search for sites and paths on the learned potential PET-OMat-S v1.0.0 (81 atoms): 204 s on 8 vCPUs (Intel Xeon).", "RPBE single points that steer the search in the DFT code, 8 runs (81 atoms): 13 to 25 s each on one H100.", "search for sites and paths on the learned potential PET-OMat-S v1.0.0, corrected to the DFT points so far, 4 runs (81 atoms): 292 to 557 s each on 8 vCPUs (AMD EPYC).", "RPBE points that settle a minimum, and its search for lower states, in the DFT code, 3 runs (81 atoms): 29 to 70 s each on one H100.", "RPBE points that settle a saddle, and its search for lower states, in the DFT code, 4 runs (81 atoms): 34 to 43 s each on one H100.", "RPBE single point of a clean slab, with the search for lower states, in the DFT code (80 atoms): 1,162 s on 16 vCPUs (Intel Xeon).", "RPBE states of a free atom in the DFT code (1 atoms): 76 s on 8 vCPUs (AMD EPYC).", "RPBE single points for the adatom's vibrations in the DFT code, 6 runs (81 atoms): 26 to 40 s each on one H100.", "r²SCAN+rVV10 single point of a clean slab, with the search for lower states, in the DFT code (80 atoms): 1,119 s on 16 vCPUs (AMD EPYC).", "r²SCAN+rVV10 states of a free atom in the DFT code (1 atoms): 74 s on 8 vCPUs (AMD EPYC).", "r²SCAN+rVV10 points that settle a minimum, and its search for lower states, in the DFT code, 3 runs (81 atoms): 57 to 106 s each on one H100.", "r²SCAN+rVV10 points that settle a saddle, and its search for lower states, in the DFT code, 4 runs (81 atoms): 61 to 102 s each on one H100.", "r²SCAN+rVV10 single points that steer the search in the DFT code, 2 runs (81 atoms): 13 to 23 s each on one H100."]}